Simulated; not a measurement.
{"material": "amorphous Si₆₆B₃₄ oxynitride with 5% N", "family": "silicate glasses and oxynitrides", "design": {"base": "Si", "second": "B", "second_percent": 34, "third": null, "third_percent": 0, "fourth": null, "fourth_percent": 0, "nitrogen": 5}, "nominal_atomic_percent": {"B": 12.21, "N": 3.2, "O": 60.89, "Si": 23.7}, "method": "The learned potential PET-MAD-S 1.6 cooled 6 melts of about 101 atoms (starting temperature 4300 to 4500 K) at 120 K/ps, with its pressure corrected to DFT's, to 45% of their starting temperature, and then to 300 K in a few ps. r²SCAN+rVV10 then relaxed each glass's atoms and volume at 0 K. Springs kept the hot anions from pairing. So fast a quench leaves more disorder than a real glass has, and the composition may really crystallise or unmix. VASP then calculated the cells in r²SCAN+rVV10 at one k-point, without spin. A cell counts as relaxed if no force is over 0.15 eV/Å. A learned potential proposes how the ions follow a strain or a field, and directions in which it slides are pinned. That can leave one cell's modulus a fifth too high. The moduli are Voigt's averages, an upper bound. Neighbours are counted within 1.32 times the cation's usual distance to its three nearest anions, and their means are over the cations. The mean bond length averages each kind of bond's median. The formation energy is from the elements' crystals and molecules, whose runs had their own cutoff and k-meshes, with no correction. The electrons' responses are plain r²SCAN's. The spectrum is of independent electrons on a finer mesh, with the empty bands raised by HSE06's shift. Tauc's line is fitted where α is 30,000 to 200,000 per cm, and no gap is given where it ends well below the cells' lowest transitions. The index is at 633 nm, from ε∞ in a finite field, with that spectrum's dispersion.", "check_against_measurements": {"summary": "Against measurements on dense films and bulk glasses of oxides and oxynitrides, this method's mean error, and its root-mean-square error in a change, were: density 1% low and 5% (45 cases); Young's modulus 18% low and 21% (29 cases); index 1% high and 3% (34 cases); dielectric constant κ 3% low and 37% (76 cases); Tauc gap 13% low and 23% (31 cases, and 1 with no value). Over amorphous materials of all sorts, they were 1% high and 2% for 50 bond lengths, and 1% high and 13% for 53 coordination numbers. No formation energy or thermal conductivity was compared.", "properties": {"density": {"bar": "met", "least_change_taken_as_resolved": "12%"}, "Young's modulus": {"bar": "missed, with an error in a change of 21% (23% among films), against a bar of 11% and 64% for predicting no change", "least_change_taken_as_resolved": "26%"}, "refractive index": {"bar": "missed, with an error in a change of 4.1% among films, against a bar of 3.5% and 19% for predicting no change", "least_change_taken_as_resolved": "7%"}, "dielectric constant κ": {"bar": "missed, with an error in a change of 37% (45% among films), against a bar of 15% and 90% for predicting no change", "least_change_taken_as_resolved": "57%"}, "Tauc gap": {"bar": "missed, with an error in a change of 23%, against a bar of 9% and 39% for predicting no change", "least_change_taken_as_resolved": "26%"}, "mean bond length": {"bar": "missed, with an error in a change of 2.7% among films, against a bar of 2% and 22% for predicting no change", "least_change_taken_as_resolved": "4%"}, "mean coordination number": {"bar": "missed, with an error in a change of 13% (15% among films), against a bar of 10% and 69% for predicting no change", "least_change_taken_as_resolved": "17%"}}}, "caution": "Some of these results are doubtful; see the notes after them.", "density_g_per_cm3": {"mean": 2.139, "standard_error": 0.026, "cells": 6}, "youngs_modulus_gpa": {"mean": 51.851, "standard_error": 4.171, "cells": 6}, "refractive_index": {"mean": 1.485, "standard_error": 0.007, "cells": 4}, "static_dielectric_constant": {"mean": 3.761, "standard_error": 0.081, "cells": 4}, "tauc_gap_ev": {"mean": 6.875, "standard_error": 0.607, "cells": 4}, "mean_coordination": {"mean": 3.638, "standard_error": 0.008, "cells": 6}, "mean_bond_length_angstrom": {"mean": 1.559, "standard_error": 0.002, "cells": 6}, "formation_energy_ev_per_atom": {"mean": -2.703, "standard_error": 0.012, "cells": 6}, "reuss_lower_bound_on_youngs_modulus_gpa": 44.138, "neighbours": {"B": {"N": {"number": 0.297, "median_distance_angstrom": 1.454}, "O": {"number": 2.649, "median_distance_angstrom": 1.37}}, "N": {"B": {"number": 1.1, "median_distance_angstrom": 1.454}, "Si": {"number": 1.7, "median_distance_angstrom": 1.725}}, "O": {"B": {"number": 0.531, "median_distance_angstrom": 1.37}, "Si": {"number": 1.466, "median_distance_angstrom": 1.621}}, "Si": {"N": {"number": 0.236, "median_distance_angstrom": 1.725}, "O": {"number": 3.757, "median_distance_angstrom": 1.621}}}, "spectrum": {"note": "Near and below the gap it includes the defect states that so fast a quench leaves.", "photon_energy_ev": [5.9, 6.4, 6.9, 7.4, 7.9, 8.4, 8.9, 9.4, 9.9], "epsilon_2": [0.007, 0.066, 0.073, 0.056, 0.259, 0.211, 0.483, 0.751, 1.302]}, "notes_on_the_results": {"known_limit": "Over the 6 cells of amorphous Si₆₆B₃₄ oxynitride with 5% N, 4 of the 74 B atoms have only two neighbours. The learned potential's fast quench often leaves such atoms, so boron's coordination here, and the properties that depend on it, needn't be a real glass's.", "remarks": ["HSE06's highest filled and lowest empty levels at Γ, which may be a defect's, lie 6.70, 5.94, 4.39, 6.01 eV apart in the cells. It puts the six levels on each side of the gap 1.06 eV further apart, on average, than r²SCAN does.", "Tauc's line is fitted to the cells' mean r²SCAN spectrum of independent electrons, raised by that much, where α is 30,000 to 200,000 cm⁻¹. α first reaches 10,000 cm⁻¹ at 6.40 eV and 100,000 cm⁻¹ at 8.85 eV.", "The cells' own indices are 1.489, 1.503, 1.471, 1.476, and those cells' mean density is 2.140 g/cm³."]}, "run_times": ["melt and quench on the learned potential PET-MAD-S 1.6 (with VASP's single points, to correct its pressure), 6 runs (98 to 103 atoms): 6,186 to 8,020 s each on 4 vCPUs (AMD EPYC).", "r²SCAN+rVV10 relaxation in VASP, 6 runs (98 to 103 atoms): 346 to 1,033 s each on 16 vCPUs (AMD EPYC).", "r²SCAN response to a field in VASP, 4 runs (98 to 103 atoms): 1,071 to 2,017 s each on 16 vCPUs (AMD EPYC, Intel Xeon).", "r²SCAN+rVV10 force constants in VASP, 4 runs (98 to 103 atoms): 376 to 825 s each on 16 vCPUs (AMD EPYC, Intel Xeon).", "r²SCAN+rVV10 elastic constants in VASP, 6 runs (98 to 103 atoms): 587 to 1,215 s each on 16 vCPUs (AMD EPYC, Intel Xeon).", "HSE06 levels in VASP, 4 runs (98 to 103 atoms): 77 to 177 s each on 16 vCPUs (AMD EPYC).", "r²SCAN optical spectrum in VASP, 4 runs (98 to 103 atoms): 506 to 832 s each on 16 vCPUs (AMD EPYC).", "r²SCAN response to a field in VASP (again, by damped steps, as the Born charges had missed their sum rule), 3 runs (98 to 103 atoms): 1,675 to 2,417 s each on 16 vCPUs (AMD EPYC, Intel Xeon)."]}